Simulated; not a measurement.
{"property": "binding of a point defect to a dislocation", "host": "Si", "host_structure": "diamond-cubic", "dislocation": "perfect 60° dislocation", "burgers_vector": "1/2⟨110⟩, 3.85 Å long", "line": "⟨110⟩", "glide_plane": "{111}", "form": "glide set, with a 5/7 ring and its core atoms paired along the line (rings as seen along the line)", "defect": "Ir in place of Si", "series": ["Substitutes for Si, and its vacancy, at the perfect 60° dislocation (glide set) in Si, by defect", "Ir in place of Si at the dislocations of Si, by dislocation", "Substitutional Ir at the perfect 60° dislocation (glide set) in diamond-cubic elements, by host"], "definition": "The defect's energy in the perfect crystal less that at its best place found at the core, each over the same cell without it, so that a positive value means attraction. The defect is defined by the atoms added and removed, and may take any shape. The main value has the Fermi level at the middle of each method's own gap, and on each side the charge that HSE06 makes stable there, among those found. The cores' own bands keep their filling.", "cell": "A periodic cell of 576 atoms, 15.4 Å long along the line, has two straight dislocations of opposite sign. Each lies 18 Å from the nearest other, and the cell was strained to cancel its mean stress, except along the line. They were begun undissociated, and the cell is too small for widely split partials. One dislocation takes the defect.", "method": "Plane-wave PAW DFT in our DFT code, at 0 K, with no vibrations or spin–orbit coupling. Every run has a cutoff of 330 eV (the middle of its fade, and below the program's default for many elements) and Gaussian smearing of 0.01 eV. r²SCAN relaxed the structures, at its own lattice. The values in HSE06 and a dielectric-dependent r²SCAN hybrid (8.5% exact exchange, which is 1/ε∞ in r²SCAN) are single points on those. Each supercell's energy follows our DFT code's search for lower electronic states, magnetic ones included. The reference is a perfect supercell of 576 atoms with the same length along the line. Forces are under 0.02 eV/Å, at the k-point (¼, ¼, ¼). Charged cells have Kumagai and Oba's correction, with r²SCAN's static permittivity (a mean of 11.7), and the two cells are aligned by the potential at the atoms farthest from the cores. A charge counts only where our own test finds its carriers bound to the defect, and not spread through the cell or along a core. A carrier that only a hybrid's own relaxation would trap is missed.", "search": "At the core the learned potential PET-MAD made 79 relaxations, from unlike sites and from random leaps. At each charge of the main search another learned potential relaxed 59 starts. DFT relaxed 18 structures: the lowest of those and some sites picked for their strain or bonding, and at other charges its own lowest and some with a bond opened, and some for their likeness to the crystal's best. The perfect crystal was searched likewise, with 3 in DFT.", "known_errors": "This kind of calculation missed its small check against measurements. In Si, r²SCAN binds neutral O 44% and neutral B 90% more strongly than measured, and neutral Au 53% more weakly, though measurements average over sites. A weaker check of sites, mostly against images of nitride alloys, passed with 9 of 10: in eight cases in GaN, AlN and diamond (four from one experiment) r²SCAN puts the solute on the observed side of the core, as its size alone would, and in GaN it picks the dislocation that gathers more Al, but not the one that gathers more Mg. Binding energies in other hosts, and the charge levels, are unchecked. In 15 repeats, a cell with 1.8 times the atoms changed r²SCAN's binding by 0.025 eV (3%) on average, and by up to 0.08 eV (20%) for a charged dopant in GaAs. In 5, a longer line changed it by 0.016 eV (1%) on average. In 29 random cases, two searches from different seeds, one twice as wide and neither with exchanges of atoms, gave main values within 0.05 eV in 25. For a vacancy and an interstitial in SiC they differed by 0.6 and 0.7 eV (19 and 66%). In 6 cases the energy at some charge differed by over 0.1 eV, so the other charges and the levels are less sure. On 67 bindings in 14 semiconductors, r²SCAN in VASP differed by 0.024 eV (2%) on average, and at most by 0.18 eV (43%), for Cu in InP. That leaves out five in which VASP ended in another spin state, and those in which it gave no value. In 58 tests of r²SCAN, PBEsol and RPBE on small cells, these settings gave forces within 0.5% of those at 600 eV with the default cores.", "doubts": ["Some of these results are doubtful; see the notes after them."], "charge": {"at_the_core": -1, "in_the_perfect_crystal": 1}, "binding_energy_eV": {"r²SCAN": 0.97, "HSE06": 1.17, "dielectric-dependent r²SCAN hybrid": 1.08}, "agreement": "All find attraction. They span 0.20 eV, or 19% of their mean size.", "by_charge": {"+1": {"r²SCAN at the core": "4 Si at 2.27–2.33 Å, 0.0 μB, and metastable, as freeing carriers to a band gains 0.22 eV", "r²SCAN in the perfect crystal": "4 Si at 2.32 Å, 0.0 μB"}, "0": {"r²SCAN at the core": "5 Si at 2.30–2.61 Å, 1.0 μB", "r²SCAN in the perfect crystal": "4 Si at 2.31–2.33 Å, 1.0 μB", "binding_eV": {"r²SCAN": 0.95, "HSE06": 1.07}}, "−1": {"r²SCAN at the core": "5 Si at 2.29–2.53 Å, 0.0 μB", "r²SCAN in the perfect crystal": "4 Si at 2.29–2.30 Å, 0.0 μB", "binding_eV": {"r²SCAN": 1.4, "HSE06": 1.55}}}, "charge_levels": {"about": "Transitions between the charges that count, in eV above the perfect crystal's valence edge, so with no shallow, hydrogen-like ones. HSE06 has only the charges that r²SCAN makes stable in or near its gap, at the core or in the crystal. The core's are given only within the window in which the clean core stays neutral, as judged by the clean array's bands and by opening a bond to trap two carriers.", "r²SCAN": {"crystal's_gap": 0.77, "in_the_perfect_crystal": {"+1/0": 0.45, "0/−1": 0.76}, "window": [0.21, 0.34], "at_the_core": {"0/−1": 0.3}, "binding_eV_with_the_Fermi_level_at_the_window's_ends": [0.71, 0.88]}, "HSE06": {"crystal's_gap": 1.15, "in_the_perfect_crystal": {"+1/0": 0.61, "0/−1": 0.93}, "window": [0.23, 0.73], "at_the_core": {"0/−1": 0.45}, "binding_eV_with_the_Fermi_level_at_the_window's_ends": [0.69, 1.35]}}, "by_place": {"about": "r²SCAN's binding at each unlike place that it relaxed, with the charge 0 there and in the perfect crystal. It leaves out 4 where the defect didn't hold that charge or the other dislocation changed, which may be lower.", "columns": ["x from the core's middle (Å)", "y", "the clean site's volume (% over the crystal's)", "nearest atoms", "binding (eV)"], "rows": [[-1.6, 3.3, -5.9, "5 Si at 2.30–2.61 Å", 0.95], [-1.3, 2.1, -0.3, "5 Si at 2.31–2.87 Å", 0.73], [-1.8, 3.3, -9.1, "4 Si at 2.28–2.29 Å", 0.59], [-0.1, 0.2, 1.1, "6 Si at 2.32–2.79 Å", 0.55]]}, "structures_in_r²SCAN": {"about": "Of the main states. Atoms are given in Å from the guest, with z along the line, and at the core y normal to {111}. The crystal's nearest neighbours are 2.36 Å apart. A Löwdin charge depends on its basis, and suits only a comparison of the two places.", "clean_core": {"period_ang": 7.7, "in_7.70_ang_of_line": {"rings_of_3_4_5_or_7_atoms": {"5": 5, "7": 6}, "atoms_without_their_four_usual_neighbours": {}}, "shortest_and_longest_bonds_ang": {"Si–Si": [2.28, 2.54]}, "least_and_greatest_bond_angle_deg": [91, 138]}, "at_the_core": {"ang_from_the_core's_middle": 3.6, "side": "the extra half-plane's (compressed)", "clean_site's_Voronoi_volume_percent_over_the_crystal's": -5.9, "clean_site's_neighbours": {"Si": 4}, "electron's_potential_energy_at_the_clean_site_over_the_far_atoms'_eV": 0.2, "nearest_atoms": "5 Si at 2.29–2.53 Å", "ang_off_its_site": 0.5, "host_atoms_that_moved_over_0.3_bonds": 0, "Lowdin_charge_e": 0.17, "moment_added_to_the_cell_muB": 0.0, "charge_correction_eV": 0.06, "atoms": ["Ir 0.00 0.00 0.00", "Si 0.60 -0.32 -2.19", "Si 0.57 -0.97 2.00", "Si -0.41 2.20 -0.53", "Si -2.19 -0.75 -0.16", "Si 2.40 0.13 0.77", "Si -1.93 -3.12 0.08", "Si 1.66 3.21 -0.74", "Si -0.51 0.20 3.65", "Si 0.96 -2.62 -2.43", "Si -1.57 3.08 1.37", "Si 2.72 2.40 1.14", "Si 3.72 -0.72 -0.99", "Si -3.54 -0.10 1.66", "Si 2.76 0.18 -2.86", "Si -3.48 -0.07 -2.07", "Si -0.45 0.27 -4.16", "Si -0.55 2.47 3.36", "Si -1.58 3.15 -2.32"]}, "in_the_perfect_crystal": {"nearest_atoms": "4 Si at 2.32 Å", "ang_off_its_site": 0.0, "host_atoms_that_moved_over_0.3_bonds": 0, "Lowdin_charge_e": 0.17, "moment_added_to_the_cell_muB": 0.0, "charge_correction_eV": 0.06, "atoms": ["Ir 0.00 0.00 0.00", "Si -2.19 -0.78 0.00", "Si 1.10 -0.78 1.89", "Si 1.10 -0.78 -1.90", "Si 0.00 2.32 0.00", "Si -1.12 3.13 1.93", "Si -3.32 0.01 1.93", "Si -1.12 3.13 -1.94", "Si 2.23 3.13 0.00", "Si -3.32 0.01 -1.94", "Si -0.01 0.01 3.84", "Si 3.34 0.01 -1.91", "Si 3.34 0.01 1.91", "Si -2.20 -3.15 0.00", "Si 1.10 -3.15 1.91", "Si -0.01 0.01 -3.85", "Si 1.10 -3.15 -1.91"]}}, "notes_on_the_results": {"doubts": ["In r²SCAN the clean cell would itself take up charge at that Fermi level, so the neutral line isn't the true reference there."]}, "run_times": ["r²SCAN relaxation of the host alone in the dipole's cell, with a search for lower electronic states, in our DFT code (576 atoms): 521 s on 32 vCPUs (Intel Xeon).", "a search of a defect's sites and shapes, with the learned potential PET-MAD, 2 runs (576 atoms): 249 to 431 s each on 16 vCPUs (AMD EPYC, Intel Xeon).", "r²SCAN relaxation of the defect in the dipole's cell, with a search for lower electronic states, in our DFT code, 18 runs (576 atoms): 36 to 120 s each on one H100.", "relaxations with a learned potential, and not DFT, 6 runs (576 atoms): 3 to 12 s each on one shared H100.", "HSE06 single point of the defect in the dipole's cell, with a search for lower electronic states, in our DFT code, 3 runs (576 atoms): 56 to 59 s each on one H100.", "HSE06 single point of the host alone in the dipole's cell, with a search for lower electronic states, in our DFT code (576 atoms): 46 s on one H200.", "r²SCAN relaxation of carriers that the clean core traps, in the dipole's cell, with a search for lower electronic states, in our DFT code, 2 runs (576 atoms): 480 to 506 s each on 32 vCPUs (AMD EPYC).", "dielectric-dependent r²SCAN hybrid single point of the defect in the dipole's cell, with a search for lower electronic states, in our DFT code (576 atoms): 73 s on one H100.", "dielectric-dependent r²SCAN hybrid single point of the host alone in the dipole's cell, with a search for lower electronic states, in our DFT code (576 atoms): 60 s on one H200.", "r²SCAN relaxation of the host alone in the perfect supercell, with a search for lower electronic states, in our DFT code (576 atoms): 321 s on 32 vCPUs (AMD EPYC).", "r²SCAN relaxation of the defect in the perfect supercell, with a search for lower electronic states, in our DFT code, 3 runs (576 atoms): 34 to 64 s each on one H100.", "HSE06 single point of the defect in the perfect supercell, with a search for lower electronic states, in our DFT code, 3 runs (576 atoms): 54 to 69 s each on one H100.", "HSE06 single point of the host alone in the perfect supercell, with a search for lower electronic states, in our DFT code (576 atoms): 47 s on one H100.", "dielectric-dependent r²SCAN hybrid single point of the defect in the perfect supercell, with a search for lower electronic states, in our DFT code (576 atoms): 73 s on one H100.", "dielectric-dependent r²SCAN hybrid single point of the host alone in the perfect supercell, with a search for lower electronic states, in our DFT code (576 atoms): 56 s on one H200."]}